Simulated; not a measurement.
{"formula": "Eu3Rh4Al12", "space_group": "P6_3/mmc", "property": "magnetic ground state among collinear orders", "method": {"name": "r²SCAN", "program": "dft", "known_error": "On compounds whose moments are Eu's in our tests, it told rightly whether a magnet has a net moment or is an antiferromagnet in 40 of 65, gave a net moment to 25 of the 51 antiferromagnets, and gave moments to all 6 that have no magnetic order. Its competing phases and elements may have used any of our builds. Put on one zero, their energies agreed within 0.13 meV per atom in nine of ten, but about one magnetic run in fifty ended in another state."}, "notes": ["The moments are spins alone, and a site's is that within a sphere whose radius is about 0.4 of its atom's shortest bond.", "The polarisation is averaged over about 0.1 eV.", "Eu's filled 4f levels lie too high, and can add states of one spin at the Fermi level, so the polarisation may be far too large.", "r²SCAN puts Eu's filled 4f levels too high, which narrows the gap of a compound of divalent Eu or closes it, and its volume can be 5% too small.", "r²SCAN can choose the wrong magnetic order in a metal."], "caution": "Some of these results are doubtful; see the notes after them.", "values": {"magnetic_order": "ferromagnetic", "kind_of_order_is_decided_in_this_method": false, "net_moment_μB_per_formula_unit": 21.63, "magnetisation_T": 0.77, "site_moments_μB": {"Eu": 6.75}, "spin_polarisation_at_fermi_level_percent": 64, "list_of_orders": [{"order": "parallel spins", "energy_meV_per_magnetic_atom": 0}, {"order": "spins opposed in none of the Eu–Eu pairs at 3.71 Å, 2/3 at 5.13 Å and 1/3 at 5.65 Å", "energy_meV_per_magnetic_atom": 0.6}, {"order": "spins opposed in none of the Eu–Eu pairs at 3.71 Å, none at 5.13 Å and half at 5.65 Å", "energy_meV_per_magnetic_atom": 4.8}, {"order": "spins opposed in none of the Eu–Eu pairs at 3.71 Å, 2/3 at 5.13 Å and 2/3 at 5.65 Å", "energy_meV_per_magnetic_atom": 4.9}]}, "structure": {"cell": {"a": 8.845, "c": 9.612}, "sites": [["Eu", "6h", 0.1935, 0.387, 0.25], ["Rh", "2a", 0, 0, 0], ["Rh", "6g", 0.5, 0, 0], ["Al", "2b", 0, 0, 0.25], ["Al", "4f", "1/3", "2/3", 0.0047], ["Al", "6h", 0.5628, 0.1256, 0.25], ["Al", "12k", 0.1626, 0.3252, 0.5774]], "relaxed_in": "r²SCAN", "starting_structure": "a measured one from the Crystallography Open Database"}, "ground_state": {"method": "r²SCAN", "program": "dft", "energy_above_hull_meV_per_atom": 0}, "notes_on_the_results": {"notes": ["By their coarse meshes of k-points, the list's energies can be several meV off.", "The magnetic order is undecided, since the lowest states are too close to rank with confidence. One of them has opposed spins and no net moment, and the values are for another.", "No state is clearly lower than this one, of those found from 13 collinear starts. The list's distances and energies, per Eu, are from rougher runs with fewer k-points, on the structure relaxed from parallel spins. With the two compared states relaxed and with the full k-points, the best other state lies 0.3 meV per Eu lower. That is so slight that parallel spins are shown by convention. The list leaves out further states, from +10.3 up."]}}